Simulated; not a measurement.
{"formula": "Fe2Ni2Ga", "space_group": "R-3m", "property": "optical response and colour of a metal", "method": {"name": "r²SCAN", "program": "dft", "known_error": "In our tests on 21 metals, its reflectance near 633 nm missed the measured one by 4 percentage points in the median, but by 19 to 28 in copper, TiN and AuAl₂, and in an earlier test by 38 in VN."}, "notes": ["The spectrum is that of independent particles, without local fields or spin–orbit coupling. The free electrons' damping isn't calculated, but taken as 0.1 eV. The transitions between bands are smeared by 0.1 eV, and their lifetimes, which would smooth peaks and dips, are left out.", "A reflectance is a flat surface's at normal incidence, and the colour is that of its mirror reflection in daylight. They and ε are means over polarisations. The film is free-standing and has that mean ε, and the sunlight is AM1.5G. The sphere is far smaller than the wavelength, and a value for a range is a mean over photon energy.", "These are the figures of the magnetic order that is given, and can change much with that order. The plasma energy and colour can be far off if the moments are false.", "The lowest plasmon is taken as the first energy at which ε₁ rises through zero with an ε₂ under 2, or under 5 if that zero is sharp. The strongest peak of energy loss can lie far higher. Over 8 eV ε₁ often grazes zero, so the plasmon can be many eV wide, and another zero could have counted. Its energy hasn't been tested against measurement.", "The remaining notes are on the crystal's structure and ground state.", "r²SCAN puts the magnetic metals Cr, Fe and Co too low in energy beside many of their compounds, so one that has been made can seem unstable, most of all where that element is among its competing phases.", "r²SCAN can give a metal moments that are too large, or that the real one lacks, and can choose the wrong order."], "caution": "The crystal's structure or ground state is in some doubt; see the notes after the results.", "structure": {"cell": {"a": 3.999, "c": 12.624}, "sites": [["Fe", "6c", 0, 0, 0.2019], ["Ni", "6c", 0, 0, 0.3993], ["Ga", "3a", 0, 0, 0]], "relaxed_in": "r²SCAN", "starting_structure": "a calculated one from the Alexandria database"}, "values": {"unscreened_plasma_energy_of_free_electrons_eV": 6.15, "least_unscreened_plasma_energy_over_polarisations_eV": 5.77, "polarisation_of_plasmon_and_onset": "none, as they are those of the mean ε", "lowest_plasmon_eV": 15.79, "interband_onset_eV": null, "reflectance_percent": {"450 nm": 52, "550 nm": 53, "633 nm": 56, "650 nm": 55}, "permittivity_at_633_nm": {"ε1": -3.4, "ε2": 18}, "interband_ε2": {"0.5 eV": 57, "0.75 eV": 27, "1 eV": 18, "1.25 eV": 14, "1.5 eV": 13, "2 eV": 17, "3 eV": 10, "5 eV": 6.4}, "plasmonic_quality_−ε1/ε2_at_633_nm": 0.19, "colour_CIELAB": {"L*": 79, "a*": -1, "b*": 1, "C*": 2}, "sunlight_absorbed_by_an_opaque_piece_percent": 36, "daylight_through_a_10_nm_film_percent": 26, "width_of_hyperbolic_range_eV": 0.0, "absorption_of_a_small_sphere_in_water_um2_per_um3": {"400 to 700 nm": 19, "700 to 1350 nm": 6.5}, "mean_interband_ε2_from_800_to_2500_nm": 22}, "ground_state": {"method": "r²SCAN", "program": "dft", "energy_above_hull_meV_per_atom": 50, "magnetic_order": "ferromagnetic"}, "notes_on_the_results": {"notes": ["The free electrons' plasma energy is 6.15 eV (6.3 across c and 5.8 along c). The mean ε₁ first rises through zero at 5.51 eV, but with an ε₂ of 5.6 that is too damped to count as a plasmon. The lowest zero that is sharp, or has little loss, is the plasmon at 15.79 eV.", "Up to 8 eV, the mean ε₂ of the transitions between bands has a local peak of 18 at 1.9 eV. It is already over 1 at 0.3 eV, the lowest energy that is looked at, so no onset is given. A clear window, in which it stays under 1 just above the plasmon, is looked for only where the plasmon lies under 5 eV.", "At 633 nm, depending on the polarisation, it reflects 58% across c and 51% along c, a contrast of 7 points.", "The absorption of a small sphere of it in water has no strong, clear peak between 0.5 and 5 eV, but rises to 72 μm² per μm³ by 5 eV. The sphere's plasmon needs ε₁ near −3.5 and a small ε₂.", "From 6.74 eV to 7.26 eV, ε₁ is negative for one polarisation and positive for another, and that is the widest of several such stretches. But to count as hyperbolic it has to be larger in size than ε₂ in both, and no such range is 0.05 eV wide. Within that stretch it comes nearest at 7.09 eV, where ε is −0.35 + 6.3i across c and 0.34 + 6.2i along c.", "The remaining notes are on the crystal's structure and ground state.", "The crystal's relaxation moved far from the starting structure.", "The crystal's relaxation began in space group C2/m with 5 atoms in the primitive cell, and ended within 0.03 Å of the higher symmetry of space group R-3m."]}, "run_times": {"this_property": ["r²SCAN single point with independent-particle optics (5 atoms, 1,470 k-points, 86 bands, k·p interpolation between the k-points, spin-polarised): 2.0 min on 16 vCPUs (AMD EPYC)."]}}